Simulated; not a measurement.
{"formula": "Ga7BN8", "space_group": "Cm", "property": "point defect", "of": {"defect": "B on N's site", "site": ["N", "4b", 0.0777, 0.2775, 0.5267]}, "method": {"name": "HSE06 supercell at one k-point, with the atoms relaxed from where r²SCAN left them after a search in PBEsol, and corrected for its size, with r²SCAN's changes of energy in a larger supercell of 128 atoms", "program": "VASP 6.6.1, with our DFT code for the band gap and the permittivities, and pydefect 0.10.1 for the correction", "known_error": "This sort of defect wasn't checked systematically, but donors' levels deeper than 0.1 eV were 0.3 eV from measured ones on average, and anion vacancies' 0.5 eV; those tests had no larger supercell and no relaxation in the hybrid."}, "notes": ["The remaining notes are on the crystal's structure and ground state.", "The gap in r²SCAN is typically 20 to 30% too narrow, by our tests."], "caution": "Some of these results are doubtful; see the notes after them.", "structure": {"cell": {"a": 10.127, "b": 6.215, "c": 7.377, "beta": 133.1}, "sites": [["Ga", "2a", 0, 0, 0], ["Ga", "2a", 0.0972, 0, 0.6761], ["Ga", "2a", 0.5184, 0, 0.0025], ["Ga", "4b", 0.2661, 0.2506, 0.5136], ["Ga", "4b", 0.3446, 0.2446, 0.1737], ["B", "2a", 0.5934, 0, 0.6744], ["N", "2a", 0.3287, 0, 0.0038], ["N", "2a", 0.4301, 0, 0.6711], ["N", "2a", 0.792, 0, 0.9683], ["N", "2a", 0.9101, 0, 0.6752], ["N", "4b", 0.0777, 0.2775, 0.5267], ["N", "4b", 0.1548, 0.2452, 0.1754]], "relaxed_in": "r²SCAN", "starting_structure": "an ordered model of a disordered alloy, made by putting other elements into a structure from the Materials Project or the Crystallography Open Database and relaxing it with the learned potential PET-OMat"}, "values": {"host_band_gap_eV": 3.43, "stable_charges": [2, -1, -2], "transition_levels": [{"charges": "+2/-1", "above_valence_band_eV": 1.83, "below_conduction_band_eV": 1.59}, {"charges": "-1/-2", "above_valence_band_eV": 2.81, "below_conduction_band_eV": 0.62}]}, "ground_state": {"method": "r²SCAN", "program": "our DFT code", "energy_above_hull_meV_per_atom": 136, "magnetic_order": "none"}, "notes_on_the_results": {"notes": ["Charges from +2 to −2 were calculated, in a supercell of 64 atoms whose images lie 9.6 Å apart. There, at one mean-value k-point, away from Γ, VASP relaxed 145 defect structures with PBEsol, and then, with r²SCAN, the best at each charge that the defect held. A relaxation stops, often at its first step in the second functional, once it is predicted to gain under 4 meV more in the first or 8 meV in the second, and that gain is counted. One that runs out of steps may have up to 50 meV left. The size correction (after Kumagai and Oba) uses a static permittivity of 10.2 to 10.7 by axis. Each of three sites of N had its own search through the charges. The numbers here are for the site N5, on which the defect costs least in r²SCAN, to within 0.05 eV, at a charge of +2. Of the six sites that N has, only three were calculated.", "VASP then relaxed the perfect cell and five of the defect's structures in HSE06, on the same lattice. The perfect cell's atoms moved by up to 0.01 Å, which gained 0.00 eV, and the defect's structures were given the same moves beforehand. The valence-band top is the perfect cell's highest level, moved by r²SCAN's step from its k-point to the true top. The gap of 3.43 eV is HSE06's by our DFT code on r²SCAN's structure, plus the 0.03 eV by which relaxing widened it at the cell's k-point.", "With r²SCAN, VASP also relaxed the states that are stable or nearly so in a larger supercell, of 128 atoms whose images lie 11.9 Å apart, and corrected them likewise. That changed their energies by +0.23 eV at +2, +0.13 eV at +1, +0.01 eV at 0, +0.03 eV at −1 and +0.08 eV at −2. HSE06 wasn't run in that cell, and its energies at those charges are given the same changes.", "As the Fermi level rises through the gap, the defect's charge goes from +2 to −1, then −2. (+2/−1) lies 1.83 eV above the valence-band top and 1.59 eV below the conduction-band bottom. It takes more than one electron at once (negative U), and there the charge +1 lies 0.19 eV higher and 0 lies 0.10 eV higher. (−1/−2) lies 2.81 eV above the valence-band top and 0.62 eV below the conduction-band bottom.", "Counting from the valence-band top, the study from r²SCAN's energies, in HSE06's gap of 3.40 eV on r²SCAN's structure, has (+2/−1) at 1.74 eV; (−1/−2) at 2.85 eV.", "At a charge of −2, it has 1 B at 1.73 Å and 3 Ga at 1.98 Å, where N had 1 B at 1.70 Å and 3 Ga at 1.99 Å. At a charge of −1, with one unpaired electron and 54% of the atoms' spin on one B and one Ga, it has 1 B at 1.74 Å and 3 Ga at 2.04 to 2.08 Å, where N had 1 B at 1.70 Å and 3 Ga at 1.99 Å. At a charge of +2, it has 1 N at 1.31 Å and 1 B at 1.61 Å, where N had 1 B at 1.70 Å and 3 Ga at 1.99 Å (of which 3 Ga are now 3.18 to 4.06 Å away), and lies 2.2 Å off the site, and one N atom has moved 0.7 Å away from the defect's site.", "The defect's own relaxation in HSE06 gained 0.02 eV at +2, 0.03 eV at +1, 0.02 eV at 0, 0.01 eV at −1 and 0.01 eV at −2.", "The following capture's numbers are only for information, and aren't settled, since one of its two states isn't counted as stable. At a charge of −1 the defect can capture a hole from the valence-band top, which frees 1.73 eV. The atoms then move, by 1.6 amu^½ Å in mass-weighted distance, and give 0.53 eV to phonons, so the emission peaks at 1.20 eV. Of that relaxation, 0.18 eV is the correction for the cell's size, mostly for the ions' polarisation beyond it. The motion and its forces are only those within the cell. By the forces that set off that motion, the phonons' mean energy is 64 meV, and so the Huang–Rhys factor is 8.3. That makes the band 0.44 eV wide at half its height in the cold, and 0.47 eV at 300 K. The two states' parabolas cross 0.68 eV up, which is the classical barrier to capture without light. Any error in HSE06's gap passes into these energies. This capture is at the level (0/−1), 1.73 eV above the valence-band top and 1.69 eV below the conduction-band bottom. That isn't among the levels above, since the state at a charge of 0 misses being stable by 0.10 eV where it comes nearest. In that state, it has 1 B at 1.74 Å and 3 Ga at 2.07 to 2.24 Å, where N had 1 B at 1.70 Å and 3 Ga at 1.99 Å.", "The levels on the other sites are only for information, and are from r²SCAN's energies in the first supercell, counted from HSE06's valence-band top. On N2 it costs 0.47 eV more in mid-gap, and has (+4/+2) at 0.96 eV; (+2/0) at 1.30 eV; (0/−1) at 2.18 eV; (−1/−2) at 2.86 eV. On N6 it costs 0.65 eV more in mid-gap, and has (+4/+2) at 1.38 eV; (+2/−1) at 1.96 eV; (−1/−2) at 2.65 eV.", "At a charge of +2 it has moved so far that it is really an interstitial beside a vacancy. Only the nearest neighbours are listed, so longer bonds may be left out. An element's sites are numbered in the order in which the structure lists them.", "HSE06 often makes so wide a gap too narrow, by a few tenths of an eV or, in the widest, by over 2 eV, so levels may lie further from one edge or both than is given, and one just inside the true gap may be missed."]}, "run_times": {"this_property": ["Our DFT code, r²SCAN single point (16 atoms, 63 k-points): 9 s on 4 vCPUs (AMD EPYC 9R45).", "Our DFT code, HSE06 single point with band energies (16 atoms, 63 k-points, bands at 2 k-points): 90 s on 16 vCPUs (AMD EPYC).", "Our DFT code, r²SCAN single point with band energies (16 atoms, 108 k-points, bands at 4 k-points): 35 s on 4 vCPUs (Intel Xeon).", "Our DFT code, r²SCAN DFPT Γ-point phonons, permittivity and Born charges with their ground state (16 atoms, 100 k-points, further k-points of its own for the field's response): 64 s on 16 vCPUs (AMD EPYC).", "pydefect, finite-size charge corrections, 134 runs: 2 to 5 s each on 4 vCPUs, summing to 5.0 min.", "Its runs, timed or not, include those on the perfect crystal, and the semilocal search for the defect's structures."]}}